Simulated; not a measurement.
{"formula": "Sr3AuN", "space_group": "Pm-3m", "property": "Mössbauer parameters", "of": {"nucleus": "197Au"}, "method": {"name": "r²SCAN+rVV10", "program": "dft", "known_error": "In our tests on ten salts, and no alloy, its splittings missed the measured ones by 0.4 mm/s on average, and by as much where they were small."}, "notes": ["The parameters are for atoms at rest. They are calculated with harder PAW data than usual. Velocities are for the γ ray of 77.3 keV.", "The line was fitted to shifts from −1.47 to +2.45 mm/s, so one outside that range may be further off.", "The values leave out spin–orbit coupling."], "values": {"sites": {"Au": {"isomer_shift_mm_per_s": null, "quadrupole_splitting_mm_per_s": 0}}}, "structure": {"cell": {"a": 5.133}, "sites": [["Sr", "3c", 0, 0.5, 0.5], ["Au", "1a", 0, 0, 0], ["N", "1b", 0.5, 0.5, 0.5]], "relaxed_in": "r²SCAN+rVV10", "starting_structure": "a calculated one from the Alexandria database"}, "ground_state": {"method": "r²SCAN+rVV10", "program": "dft", "energy_above_hull_meV_per_atom": 96, "magnetic_order": "none"}, "notes_on_the_results": {"notes": ["At Au the isomer shift comes out as +5.45 mm/s.", "By Löwdin's projections, Au's d orbitals hold 9.73 electrons. These counts move charge from anions to cations, so they compare only between sites with like neighbours, and to about 0.03 electron.", "The isomer shift is against a source in Pt, from the density at the nucleus by a straight line that is fitted to the measured shifts of 12 sites. It misses those by nearly a fifth of their range, so the shift isn't given as a value."]}, "run_times": {"this_property": ["r²SCAN+rVV10 single point with electric field gradients, 2 runs (5 atoms, 800 eV cutoff): 20 s (1,372 k-points) and 32 s (2,916 k-points) on 4 vCPUs (AMD EPYC).", "r²SCAN+rVV10 single point (5 atoms, 686 k-points): 13 s on 4 vCPUs (AMD EPYC).", "Together these used 4.3 vCPU-minutes."]}}